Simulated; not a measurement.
{"formula": "Cr2SiO4", "space_group": "Fddd", "property": "relaxed structure and ground state", "method": {"name": "vdW-DF-cx", "program": "VASP 6.6.1", "in_general": "The crystal is relaxed with density functional theory in VASP, a plane-wave PAW code, using vdW-DF-cx, a nonlocal van der Waals functional, with spin. DFT starts from a learned potential's guess (PET-MAD or PET-OMat) where that lies near the starting structure, and from the starting structure too where the guess goes far. A few collinear magnetic orders are tried wherever a moment survives, and the relaxation keeps the starting symmetry unless such an order lowers it. All this is at 0 K, for perfectly ordered crystals, without zero-point energy, spin–orbit coupling or a Hubbard U. VASP gives the energies, forces and stresses, and our own optimiser moves the atoms and the cell, with the stress corrected for the finite cutoff.", "caveats": ["This functional's exchange is a GGA's, which makes a magnetic insulator's gap far too narrow, or closes it. In our test rev-vdW-DF2 gave NiCl₂ 1.0 eV, where HSE06 gave 4.2."]}, "notes": ["This functional's exchange is a GGA's, which makes a magnetic insulator's gap far too narrow, or closes it. In our test rev-vdW-DF2 gave NiCl₂ 1.0 eV, where HSE06 gave 4.2."], "values": {"volume_Å3_per_atom": 10.7, "density_g_per_cm3": 4.35, "formation_energy_eV_per_atom": -2.018, "band_gap_eV": 1.69, "least_direct_gap_eV": 1.73, "magnetic_order": "antiferromagnetic", "net_spin_moment_μB_per_formula_unit": 0.0, "largest_atomic_spin_moment_μB": 2.61}, "structure": {"origin_choice": 2, "cell": {"a": 5.708, "b": 9.514, "c": 11.034}, "sites": [["Cr", "16f", 0.125, 0.4988, 0.125], ["Si", "8a", 0.125, 0.125, 0.125], ["O", "32h", 0.046, 0.2676, 0.4509]], "relaxed_in": "vdW-DF-cx", "starting_structure": "a measured one from the Crystallography Open Database", "before_relaxation": {"space_group": "Fddd", "origin_choice": 2, "cell": {"a": 5.701, "b": 9.585, "c": 11.165}, "sites": [["Cr", "16f", 0.125, 0.4815, 0.125], ["Si", "8a", 0.125, 0.125, 0.125], ["O", "32h", 0.0434, 0.2696, 0.4516]]}}, "measured": ["Measured at an unlisted temperature: a = 5.701 Å, b = 9.585 Å and c = 11.165 Å (Miletich et al., Physics and Chemistry of Minerals, 1999; COD 9006641). The relaxed volume is 1.8% smaller. In the measured cell, the relaxed fractional coordinates put every atom within 0.17 Å of its measured place."], "notes_on_the_results": {"notes": ["Relaxed Cr₂SiO₄: space group Fddd, 14 atoms in the primitive cell, 10.70 Å³ per atom, 4.35 g/cm³", "Neighbours: Cr has 6 O (2 at 1.98, 2 at 2.06 and 2 at 2.84 Å) and 1 Cr at 2.40 Å [CrO₄ square, angles 80 to 101°; 2 more O at 3.03 Å]. Si has 4 O at 1.64 Å [SiO₄ tetrahedron, angles 103 to 119°]. O has 1 Si at 1.64 Å and 3 Cr (1 at 1.98, 1 at 2.06 and 1 at 2.84 Å). The shortest Cr–Si distance is 3.10 Å and Si–Si 3.91 Å.", "Formation energy: −2.018 eV per atom, from antiferromagnetic bcc Cr (space group Im-3m), Si (space group Fd-3m) and O₂ molecules.", "Magnetism: antiferromagnetic, with no net moment. Spins are opposed in all of the Cr–Cr pairs at 2.40 Å and in all at 3.11 Å. The spins form alternating (011) layers, 1.8 Å apart. The moments within atomic spheres, whose radii are about 0.4 of each atom's shortest bond and so grow with it, are Cr ±2.61 μB.", "This is the lowest state found from 20 collinear starts. On one structure close to the final one, rougher runs with fewer k-points give the states these energies in meV per Cr, by the share of Cr–Cr pairs that are opposed: this order (all at 2.40 Å, all at 3.11 Å and all at 3.70 Å), −472; all at 2.40 Å, half at 3.11 Å and all at 3.70 Å, −465; all at 2.40 Å, half at 3.11 Å and none at 3.70 Å, −459; all at 2.40 Å, 1/4 at 3.11 Å and half at 3.70 Å, −457; parallel, 0. With each relaxed and with the full k-points, this state lies 319 meV per Cr below parallel spins. The list leaves out further states, from −455 up.", "Band gap (vdW-DF-cx): 1.69 eV, indirect, from Γ to a point near k = (0.31, 0.49, 0.64). The least direct gap is 1.73 eV, at Γ. Here k is in the reciprocal axes of the conventional cell."]}, "run_times": {"this_calculation": ["VASP, vdW-DF-cx single point, 15 runs (14 atoms): from 62 s (4×4×4 k-mesh, light settings) to 4.2 min (192 k-points, spin-polarised) on 16 vCPUs, summing to 31 min.", "VASP, vdW-DF-cx single point, 10 runs (28 atoms, spin-polarised, light settings): from 2.2 min (32 k-points) to 6.7 min (48 k-points) on 32 vCPUs, summing to 39 min.", "The learned potential PET-OMat, finite-difference Hessian to precondition DFT's relaxation, 3 runs: from 8 s (14 atoms) to 10 s (28 atoms) on 4 vCPUs, summing to 28 s.", "VASP, vdW-DF-cx relaxation, 2 runs (14 atoms, spin-polarised): 5.3 min (32 k-points, 6 steps) and 8.6 min (4×4×4 k-mesh, 5 steps) on 16 vCPUs.", "VASP, vdW-DF-cx relaxation (28 atoms, 16 k-points, spin-polarised, 7 steps): 15 min on 32 vCPUs (Intel Xeon).", "VASP, vdW-DF-cx single point with band energies (14 atoms, 135 k-points, bands at 94 k-points, spin-polarised): 7.9 min on 16 vCPUs (Intel Xeon).", "Together these used 43 vCPU-hours."]}}